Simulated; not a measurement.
{"material": "amorphous Si₀.₇Al₀.₃O₀.₇₄N₀.₇₄ on monolayer MoS₂", "family": "amorphous insulators on monolayer channels", "design": {"channel": "MoS2", "host": "Si", "guest": "Al", "share": 0.3, "nitrogen": 0.5}, "what": "one periodic stack of amorphous Si₀.₇Al₀.₃O₀.₇₄N₀.₇₄ and monolayer MoS₂, with two interfaces", "formula": "Al17Mo12H8N43O43S24Si39", "method": "A stack is periodic, with one perfect trigonal prismatic sheet of 12 formula units between the two faces of a film of the insulator. The film was melted and quenched alone by the learned potential PET-MAD, with every mass set to 25 u, and four hydrogens on each face, which extra anions balance (two H₂O in an oxide). Restraints kept it within 21 Å, the anions apart, and each hydrogen on an anion near its face. That potential, with D3's dispersion, laid the sheet on the film and set the stack's height. Then r²SCAN+rVV10 relaxed its atoms for up to about eight steps at Γ, and r²SCAN at one other k-point lined up the sheet and the film's middle by the potentials at their atoms. The insulator's edges are medians over 6 cells of the glass alone, which PET-MAD quenched and r²SCAN relaxed. They are from PBE0 with 1/ε∞ of exact exchange, in one snapshot of PET-MAD's zero-point and 300 K vibrations. The sheet is cut from the 2H crystal, as r²SCAN+rVV10 relaxes that. Its edges are the free sheet's in HSE06, each moved as spin–orbit coupling moves r²SCAN's. The code is our DFT code, but for the crystal, the spin–orbit shifts and the glass's ε∞, which are VASP's. VASP is version 6.6.1, in our patched build r9 for the channel, and its unpatched build for the permittivity. Stacks and cells of the glass are tested by their structures, with limits of our own, and those that fail are left out of the means. A stack fails if its film flew apart in the melt, if its film is polarised, if it holds a molecule of N₂, or if it partly crystallised. A cell of the glass fails for either of the last two reasons, and also counts as partly crystallised if neighbouring cations' bond-order vectors q₆ overlap by over 0.5 on average. One with a bond between two anions is also run in r²SCAN on 2×2×2 k-points, and fails unless it has a gap of at least 0.5 eV there. Any that fail several tests are counted under only one. The method's own check against measurements was made without these tests. A film counts as polarised if its ions' formal charges, such as −2 for O, add up to a dipole of over 15 e Å, or if its potential varies by over 1 eV with depth. That potential is r²SCAN's at the atoms, less the bulk glass's, averaged over each of six layers 3 Å deep, and without the part that the two surfaces share in the median of this design's films.", "check_against_measurements": {"summary": "This method failed its check, against 20 barriers for holes by photoemission on MoS₂ and WS₂ of one or more layers. A change of insulator was 1.31 eV off (root mean square), where 0.5 was allowed and predicting no change gives 1.28. The values were 1.0 eV off, and the worst, one each of TiO₂ and ZnO, 2.5 eV. Three changes of channel on silica were 0.95 eV off, against 0.57. Six conduction edges by internal photoemission were from 0.4 eV too low to 1.4 eV too high. These figures are from before hydrogen was tethered to the anions in the melt. The channel's gap, which the barrier for electrons subtracts, is unchecked, as are the density, the permittivity and the bonds.", "properties": {}}, "caveats": ["A stack has a gap if r²SCAN gives it over 0.3 eV at its one k-point. The others are averaged in, and the mean is unsound if they are the majority.", "By our own rule, a cell is partly crystallised if its cations' strongest Bragg peak is over half a perfect crystal's. Glassy ones have 0.15 to 0.4 of it, and some lie between.", "The hybrid's gaps of these glasses can miss those of real films by about 2 eV either way. Silica's is 9.9 eV against a measured 8.9 (Afanas'ev and Stesmans, 2000).", "The quick quench leaves defects in some films, such as molecules of water, or silicon with under four anions."], "caution": "Some of these results are doubtful; see the notes after them.", "against_photoemission": "This very pair wasn't compared. In the check's SiO₂ on monolayer MoS₂, the insulator's conduction edge over the channel's valence edge is 1.41 eV above one group's measured value. In the check's SiO₂ on multilayer MoS₂, the insulator's conduction edge over the channel's valence edge is 0.97 eV above one group's measured value. Nitrogen moves the valence edge, and this design may miss by another amount.", "this_stack": {"electron_barrier_ev": 2.254, "hole_barrier_ev": 1.618, "r2scan_gap_at_one_k_point_ev": 1.685}, "mean_of_all_stacks": {"electron_barrier_ev": 2.724, "hole_barrier_ev": 1.15, "percent_with_a_gap": 83.333}, "stacks_in_the_mean": "6 of 16", "partly_crystallised": false, "strongest_bragg_peak_of_the_cations": 0.3, "closest_pair_across_without_hydrogen": {"atoms": "S–O", "angstrom": 2.95}, "hydrogens_on_no_anion": 0, "oxygens_with_two_or_more_hydrogens": 0, "silicons_with_under_four_anions": 2, "quench_ps": 13.8, "structure_from_learned_potential": {"lattice_angstrom": [[11.0, 0.0, 0.0], [-5.5, 9.526, 0.0], [0.0, 0.0, 24.974]], "sites_fractional": [["Mo", 0.1658, 0.6792, 0.0608], ["S", 0.8336, 0.3477, 0.9989], ["S", 0.8314, 0.3458, 0.1234], ["Mo", 0.3322, 0.0123, 0.0606], ["S", 0.9994, 0.6788, 0.9985], ["S", 0.0002, 0.6807, 0.123], ["Mo", 0.1657, 0.1783, 0.0604], ["S", 0.8323, 0.8456, 0.9983], ["S", 0.833, 0.8458, 0.1225], ["Mo", 0.3313, 0.5108, 0.0607], ["S", 0.999, 0.1806, 0.9991], ["S", 0.9987, 0.1783, 0.1233], ["Mo", 0.497, 0.8446, 0.0603], ["S", 0.1643, 0.5111, 0.9991], ["S", 0.1661, 0.5132, 0.1235], ["Mo", 0.4988, 0.3453, 0.0606], ["S", 0.1669, 0.0128, 0.9981], ["S", 0.1648, 0.0125, 0.1222], ["Mo", 0.6654, 0.6786, 0.0604], ["S", 0.3323, 0.3452, 0.9985], ["S", 0.3316, 0.3445, 0.1228], ["Mo", 0.8325, 0.0124, 0.0606], ["S", 0.4981, 0.6776, 0.9984], ["S", 0.4975, 0.6781, 0.1222], ["Mo", 0.6652, 0.1806, 0.0603], ["S", 0.3308, 0.8448, 0.9981], ["S", 0.3323, 0.8456, 0.1229], ["Mo", 0.8329, 0.513, 0.0613], ["S", 0.4984, 0.1792, 0.9981], ["S", 0.4994, 0.1797, 0.1226], ["Mo", 0.0, 0.8462, 0.0601], ["S", 0.6662, 0.512, 0.9984], ["S", 0.6658, 0.5138, 0.1226], ["Mo", 0.9984, 0.3459, 0.0615], ["S", 0.6652, 0.0122, 0.9986], ["S", 0.6647, 0.0138, 0.1219], ["Al", 0.6863, 0.6089, 0.3993], ["Al", 0.1813, 0.4142, 0.858], ["Si", 0.8936, 0.1128, 0.351], ["O", 0.3247, 0.2662, 0.5341], ["N", 0.1348, 0.7035, 0.3902], ["N", 0.8632, 0.6789, 0.3695], ["O", 0.6806, 0.4767, 0.4408], ["N", 0.5798, 0.5031, 0.6634], ["N", 0.3025, 0.9934, 0.2311], ["O", 0.4023, 0.3208, 0.4317], ["Si", 0.6542, 0.0367, 0.3346], ["Si", 0.1367, 0.1093, 0.8456], ["N", 0.0686, 0.4993, 0.2996], ["O", 0.0972, 0.0311, 0.6956], ["O", 0.8913, 0.0396, 0.5261], ["N", 0.3127, 0.7229, 0.6882], ["Si", 0.5144, 0.7525, 0.3794], ["N", 0.244, 0.2849, 0.8585], ["N", 0.7699, 0.9772, 0.3128], ["N", 0.3034, 0.6025, 0.8764], ["Si", 0.954, 0.4713, 0.6568], ["O", 0.069, 0.1104, 0.7872], ["N", 0.8733, 0.2275, 0.7836], ["Si", 0.3993, 0.2141, 0.5783], ["Si", 0.882, 0.6182, 0.5233], ["N", 0.5864, 0.3051, 0.58], ["O", 0.6634, 0.9793, 0.8199], ["O", 0.5673, 0.0013, 0.5569], ["N", 0.3469, 0.859, 0.4614], ["N", 0.7919, 0.741, 0.2735], ["Si", 0.7769, 0.9027, 0.6754], ["N", 0.5839, 0.9334, 0.3915], ["Si", 0.2965, 0.8797, 0.6855], ["O", 0.0476, 0.9543, 0.326], ["N", 0.7064, 0.1919, 0.8796], ["N", 0.0527, 0.2506, 0.7012], ["Si", 0.2719, 0.916, 0.8078], ["Si", 0.141, 0.1729, 0.7297], ["O", 0.5829, 0.2776, 0.3722], ["Si", 0.5138, 0.1064, 0.7232], ["Si", 0.1508, 0.6775, 0.319], ["N", 0.1381, 0.833, 0.6583], ["Al", 0.3826, 0.3377, 0.8102], ["N", 0.2955, 0.7916, 0.5846], ["N", 0.3528, 0.549, 0.609], ["N", 0.6441, 0.7429, 0.4155], ["N", 0.5556, 0.2722, 0.6942], ["N", 0.5816, 0.1785, 0.7879], ["Si", 0.649, 0.3868, 0.6417], ["O", 0.3577, 0.6527, 0.4032], ["O", 0.2869, 0.4493, 0.309], ["Si", 0.7157, 0.9159, 0.4294], ["Si", 0.3367, 0.7415, 0.8377], ["N", 0.1936, 0.0361, 0.425], ["Si", 0.4548, 0.5366, 0.3027], ["O", 0.5542, 0.4175, 0.8224], ["O", 0.9257, 0.2744, 0.4764], ["O", 0.005, 0.3436, 0.8782], ["Si", 0.4531, 0.3126, 0.3737], ["O", 0.813, 0.9628, 0.7372], ["Al", 0.258, 0.1967, 0.4661], ["Si", 0.4249, 0.9647, 0.5909], ["N", 0.6328, 0.2124, 0.4732], ["Si", 0.6919, 0.8229, 0.2798], ["Al", 0.2615, 0.3521, 0.5905], ["Si", 0.2715, 0.6436, 0.6214], ["O", 0.1376, 0.5527, 0.4726], ["Si", 0.1192, 0.7408, 0.6003], ["O", 0.3177, 0.2117, 0.3354], ["O", 0.1239, 0.2286, 0.4731], ["N", 0.3396, 0.2644, 0.6313], ["N", 0.0118, 0.0232, 0.8926], ["O", 0.4076, 0.7203, 0.7802], ["N", 0.5291, 0.5138, 0.2459], ["Si", 0.9611, 0.2052, 0.6394], ["N", 0.3404, 0.9713, 0.7445], ["Si", 0.0254, 0.8622, 0.695], ["Si", 0.2541, 0.6896, 0.4383], ["O", 0.6487, 0.8424, 0.2195], ["O", 0.3103, 0.7679, 0.3004], ["Al", 0.2145, 0.6179, 0.7499], ["Al", 0.7653, 0.6057, 0.6961], ["O", 0.8553, 0.4423, 0.8261], ["Al", 0.9618, 0.6021, 0.7768], ["N", 0.9892, 0.7437, 0.5679], ["Si", 0.7563, 0.056, 0.7674], ["Al", 0.8303, 0.7539, 0.5885], ["Si", 0.0123, 0.4129, 0.4399], ["N", 0.8195, 0.5047, 0.6504], ["N", 0.0916, 0.5731, 0.6162], ["N", 0.5343, 0.7111, 0.3147], ["N", 0.0373, 0.7154, 0.2857], ["O", 0.527, 0.4815, 0.3521], ["O", 0.6563, 0.9309, 0.4879], ["Si", 0.7, 0.3443, 0.4214], ["Si", 0.1241, 0.3946, 0.3282], ["N", 0.1785, 0.7238, 0.8049], ["Si", 0.706, 0.5719, 0.2478], ["Si", 0.4327, 0.3292, 0.6883], ["O", 0.5492, 0.036, 0.2918], ["Si", 0.9417, 0.7811, 0.3137], ["N", 0.4487, 0.0032, 0.6566], ["N", 0.3202, 0.2896, 0.7404], ["O", 0.8392, 0.4501, 0.5287], ["N", 0.8534, 0.7933, 0.6661], ["Al", 0.9369, 0.5287, 0.2658], ["Al", 0.5339, 0.9936, 0.4795], ["O", 0.9604, 0.6831, 0.4676], ["Si", 0.0169, 0.3446, 0.747], ["O", 0.7775, 0.5384, 0.7575], ["O", 0.9958, 0.771, 0.7491], ["Si", 0.9533, 0.6231, 0.4077], ["O", 0.3593, 0.0553, 0.5619], ["O", 0.0362, 0.2226, 0.3196], ["N", 0.7689, 0.4692, 0.2397], ["O", 0.2115, 0.0104, 0.8346], ["Al", 0.5399, 0.6377, 0.6278], ["O", 0.1062, 0.3992, 0.3926], ["N", 0.8233, 0.0345, 0.631], ["Al", 0.6733, 0.3782, 0.7955], ["O", 0.2941, 0.9704, 0.3482], ["Si", 0.6839, 0.317, 0.5267], ["Al", 0.2474, 0.907, 0.4173], ["O", 0.1616, 0.4453, 0.7847], ["N", 0.0169, 0.4971, 0.7242], ["O", 0.6163, 0.0144, 0.7252], ["O", 0.7416, 0.6211, 0.5398], ["Si", 0.2009, 0.0517, 0.3566], ["O", 0.6779, 0.7828, 0.5869], ["O", 0.6009, 0.7773, 0.6818], ["N", 0.4083, 0.9226, 0.8485], ["Si", 0.5785, 0.0667, 0.8375], ["N", 0.884, 0.4422, 0.4122], ["Si", 0.8627, 0.3015, 0.8465], ["N", 0.8841, 0.0479, 0.4163], ["O", 0.7895, 0.1855, 0.3547], ["Al", 0.7274, 0.9621, 0.5604], ["O", 0.8862, 0.3036, 0.6433], ["Al", 0.4924, 0.8214, 0.721], ["Al", 0.3677, 0.9451, 0.2874], ["O", 0.081, 0.2653, 0.5942], ["Si", 0.9594, 0.1438, 0.4759], ["H", 0.1996, 0.9415, 0.2219], ["H", 0.4717, 0.4296, 0.222], ["H", 0.5899, 0.8842, 0.2178], ["H", 0.3501, 0.0888, 0.2137], ["H", 0.3572, 0.6209, 0.9113], ["H", 0.7183, 0.1645, 0.9171], ["H", 0.9553, 0.0676, 0.9044], ["H", 0.9507, 0.918, 0.8907]]}, "structure_after_r2scan": {"lattice_angstrom": [[11.0, 0.0, 0.0], [-5.5, 9.526, 0.0], [0.0, 0.0, 24.974]], "sites_fractional": [["Mo", 0.1653, 0.6806, 0.061], ["S", 0.8329, 0.3488, 0.999], ["S", 0.8315, 0.3473, 0.1241], ["Mo", 0.3321, 0.0135, 0.061], ["S", 0.9985, 0.6799, 0.9982], ["S", 0.9992, 0.6814, 0.1237], ["Mo", 0.1651, 0.1802, 0.0606], ["S", 0.8314, 0.847, 0.9982], ["S", 0.8329, 0.8473, 0.1231], ["Mo", 0.3309, 0.513, 0.0607], ["S", 0.9986, 0.182, 0.9989], ["S", 0.9985, 0.1796, 0.1238], ["Mo", 0.4972, 0.8464, 0.0605], ["S", 0.163, 0.5122, 0.999], ["S", 0.1653, 0.5141, 0.124], ["Mo", 0.4984, 0.3475, 0.061], ["S", 0.1666, 0.0141, 0.9981], ["S", 0.1645, 0.0135, 0.1229], ["Mo", 0.6649, 0.681, 0.0607], ["S", 0.332, 0.347, 0.9983], ["S", 0.331, 0.3466, 0.1234], ["Mo", 0.8322, 0.0138, 0.0609], ["S", 0.4977, 0.6799, 0.9981], ["S", 0.4965, 0.6791, 0.1228], ["Mo", 0.6653, 0.1816, 0.0609], ["S", 0.3309, 0.8467, 0.998], ["S", 0.332, 0.8468, 0.1235], ["Mo", 0.8321, 0.5144, 0.0614], ["S", 0.4983, 0.1809, 0.9983], ["S", 0.4986, 0.1808, 0.1235], ["Mo", 0.9988, 0.8473, 0.0603], ["S", 0.6655, 0.5139, 0.9985], ["S", 0.6656, 0.5158, 0.1234], ["Mo", 0.9978, 0.3469, 0.0617], ["S", 0.6651, 0.0139, 0.9985], ["S", 0.6647, 0.0145, 0.1228], ["Al", 0.6917, 0.6058, 0.4012], ["Al", 0.1764, 0.418, 0.8582], ["Si", 0.8983, 0.1053, 0.3507], ["O", 0.3246, 0.2696, 0.5336], ["N", 0.14, 0.6976, 0.3904], ["N", 0.8678, 0.6743, 0.3705], ["O", 0.6856, 0.4721, 0.4423], ["N", 0.5764, 0.5073, 0.6634], ["N", 0.3077, 0.9915, 0.2323], ["O", 0.4069, 0.316, 0.4321], ["Si", 0.6597, 0.0299, 0.333], ["Si", 0.1301, 0.1127, 0.8454], ["N", 0.0749, 0.4915, 0.3002], ["O", 0.0935, 0.0357, 0.6955], ["O", 0.8922, 0.0302, 0.5263], ["N", 0.3088, 0.7263, 0.6884], ["Si", 0.5189, 0.7468, 0.379], ["N", 0.2382, 0.2878, 0.8588], ["N", 0.7764, 0.9709, 0.3116], ["N", 0.2993, 0.6068, 0.8765], ["Si", 0.9503, 0.4754, 0.6562], ["O", 0.065, 0.1162, 0.7868], ["N", 0.8692, 0.2312, 0.7835], ["Si", 0.3971, 0.2175, 0.5784], ["Si", 0.8829, 0.6211, 0.523], ["N", 0.5837, 0.309, 0.5798], ["O", 0.6595, 0.9838, 0.8199], ["O", 0.5666, 0.0015, 0.5577], ["N", 0.3503, 0.8534, 0.462], ["N", 0.798, 0.7329, 0.2731], ["Si", 0.7737, 0.9071, 0.6746], ["N", 0.5875, 0.9276, 0.3898], ["Si", 0.2922, 0.8833, 0.6855], ["O", 0.0548, 0.9471, 0.3257], ["N", 0.7019, 0.1969, 0.8792], ["N", 0.0493, 0.2555, 0.7007], ["Si", 0.2674, 0.9204, 0.8076], ["Si", 0.1378, 0.1781, 0.7294], ["O", 0.5891, 0.274, 0.3726], ["Si", 0.509, 0.1097, 0.7227], ["Si", 0.156, 0.6698, 0.319], ["N", 0.135, 0.8383, 0.658], ["Al", 0.3778, 0.341, 0.8108], ["N", 0.2932, 0.796, 0.5852], ["N", 0.3493, 0.552, 0.6086], ["N", 0.6472, 0.7388, 0.4169], ["N", 0.5515, 0.2759, 0.6938], ["N", 0.5781, 0.1822, 0.7873], ["Si", 0.6462, 0.3914, 0.6416], ["O", 0.3619, 0.6471, 0.403], ["O", 0.293, 0.4418, 0.3106], ["Si", 0.7168, 0.9122, 0.4296], ["Si", 0.3325, 0.7456, 0.8376], ["N", 0.1999, 0.0325, 0.4245], ["Si", 0.4605, 0.5298, 0.3033], ["O", 0.549, 0.4197, 0.8235], ["O", 0.9291, 0.2685, 0.4775], ["O", 0.0003, 0.3478, 0.8783], ["Si", 0.4587, 0.3081, 0.3741], ["O", 0.8084, 0.9667, 0.7366], ["Al", 0.261, 0.1925, 0.4658], ["Si", 0.424, 0.9685, 0.5909], ["N", 0.6354, 0.211, 0.4745], ["Si", 0.6981, 0.8151, 0.2794], ["Al", 0.2585, 0.3547, 0.5896], ["Si", 0.268, 0.6468, 0.6212], ["O", 0.1436, 0.5464, 0.4727], ["Si", 0.1168, 0.7459, 0.6], ["O", 0.3244, 0.2067, 0.3355], ["O", 0.125, 0.2208, 0.4725], ["N", 0.3363, 0.2679, 0.6311], ["N", 0.0017, 0.022, 0.8906], ["O", 0.404, 0.7244, 0.7803], ["N", 0.5341, 0.5045, 0.2468], ["Si", 0.9583, 0.2097, 0.6388], ["N", 0.3359, 0.9758, 0.7443], ["Si", 0.0216, 0.8668, 0.6942], ["Si", 0.2592, 0.6842, 0.4385], ["O", 0.6553, 0.8333, 0.2188], ["O", 0.3152, 0.7608, 0.3002], ["Al", 0.2097, 0.6217, 0.7499], ["Al", 0.7632, 0.6111, 0.6959], ["O", 0.852, 0.4466, 0.8253], ["Al", 0.9553, 0.6041, 0.7763], ["N", 0.9876, 0.7489, 0.5673], ["Si", 0.7518, 0.0597, 0.7671], ["Al", 0.829, 0.7609, 0.5859], ["Si", 0.017, 0.4064, 0.4406], ["N", 0.8164, 0.5093, 0.6502], ["N", 0.0885, 0.5782, 0.6161], ["N", 0.5407, 0.7046, 0.3147], ["N", 0.0402, 0.7052, 0.2864], ["O", 0.5333, 0.4773, 0.3532], ["O", 0.6588, 0.934, 0.4877], ["Si", 0.7059, 0.3405, 0.4219], ["Si", 0.1295, 0.3867, 0.329], ["N", 0.1751, 0.7287, 0.8046], ["Si", 0.7111, 0.562, 0.2488], ["Si", 0.4294, 0.3335, 0.6881], ["O", 0.5551, 0.0283, 0.2896], ["Si", 0.9468, 0.7737, 0.3142], ["N", 0.4451, 0.0074, 0.6567], ["N", 0.3169, 0.2952, 0.7404], ["O", 0.8387, 0.4526, 0.5306], ["N", 0.8506, 0.7985, 0.6648], ["Al", 0.9401, 0.5176, 0.2676], ["Al", 0.5346, 0.9936, 0.4803], ["O", 0.9678, 0.679, 0.468], ["Si", 0.0126, 0.3487, 0.7467], ["O", 0.7711, 0.5405, 0.7572], ["O", 0.9891, 0.7727, 0.7479], ["Si", 0.9583, 0.6179, 0.4081], ["O", 0.3596, 0.0595, 0.5612], ["O", 0.0431, 0.2147, 0.3203], ["N", 0.7726, 0.4577, 0.2407], ["O", 0.2066, 0.015, 0.834], ["Al", 0.5366, 0.6407, 0.6272], ["O", 0.1098, 0.3907, 0.3933], ["N", 0.8208, 0.039, 0.6302], ["Al", 0.668, 0.3814, 0.7958], ["O", 0.3004, 0.9638, 0.3486], ["Si", 0.6827, 0.3209, 0.5268], ["Al", 0.2504, 0.9006, 0.4178], ["O", 0.1566, 0.4492, 0.7848], ["N", 0.0123, 0.5009, 0.7238], ["O", 0.6112, 0.017, 0.7252], ["O", 0.7426, 0.6276, 0.5367], ["Si", 0.2081, 0.0464, 0.3563], ["O", 0.6741, 0.7848, 0.5863], ["O", 0.5977, 0.7816, 0.6811], ["N", 0.4039, 0.927, 0.8482], ["Si", 0.5741, 0.0708, 0.8372], ["N", 0.8893, 0.437, 0.4131], ["Si", 0.8586, 0.3054, 0.8462], ["N", 0.8859, 0.0422, 0.4164], ["O", 0.7949, 0.1791, 0.353], ["Al", 0.7272, 0.9641, 0.5599], ["O", 0.8834, 0.3081, 0.6427], ["Al", 0.4887, 0.8233, 0.721], ["Al", 0.3729, 0.9381, 0.2874], ["O", 0.0778, 0.2688, 0.5933], ["Si", 0.9607, 0.1361, 0.4761], ["H", 0.2044, 0.9468, 0.224], ["H", 0.476, 0.4193, 0.2235], ["H", 0.6094, 0.8881, 0.2159], ["H", 0.3602, 0.0881, 0.2159], ["H", 0.3576, 0.6256, 0.9101], ["H", 0.7125, 0.1723, 0.9174], ["H", 0.943, 0.0634, 0.9033], ["H", 0.9428, 0.9165, 0.8877]]}, "definitions": "The barrier for holes is the channel's valence edge less the insulator's, and that for electrons is the insulator's conduction edge less the channel's. By our own rule, the glass's valence edge passes over one filled level for every 20 anions, which in oxides usually puts it 0.2 to 0.7 eV under the highest, and with nitrogen can put it further. Its conduction edge passes over up to as many empty levels that are spread over fewer than ten atoms.", "notes_on_the_results": {"caveats": ["The barriers rest on the dipoles of the film's faces, which the potential and the assumed amount of hydrogen set, and the standard errors leave that out. The potential feels no long-range field, and nothing keeps a film unpolarised. So a stack's barriers are for the film's middle, between faces whose own can differ by up to 1 eV in the stacks that count. An insulator that is grown on a sheet may meet it quite differently, and its screening of the sheet's gap isn't included."]}, "run_times": ["r²SCAN and HSE06 on the channel in our DFT code, 2 runs (3 to 12 atoms): 8 to 30 s each on 16 vCPUs (AMD EPYC, Intel Xeon).", "melt, quench and vibrations of the glass with PET-MAD, 6 runs (124 atoms): 2,562 to 3,800 s each on 4 vCPUs (AMD EPYC).", "r²SCAN relaxation of the glass in our DFT code, 6 runs (124 atoms): 82 to 322 s each on 16 vCPUs (AMD EPYC, Intel Xeon).", "levels of the glass in our DFT code, once with HSE06 and twice with dielectric-dependent PBE0, 6 runs (124 atoms): 240 to 288 s each on 16 vCPUs (AMD EPYC).", "melt and quench of the film with PET-MAD, 16 runs (150 atoms): 2,241 to 3,450 s each on 4 vCPUs (AMD EPYC).", "relaxation of the sheet on the film with PET-MAD and D3, 16 runs (186 atoms): 435 to 943 s each on 4 vCPUs (AMD EPYC).", "r²SCAN+rVV10 relaxation of the stack in our DFT code, 16 runs (186 atoms): 49 to 140 s each on 16 vCPUs (AMD EPYC, Intel Xeon)."]}